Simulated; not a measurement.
{"series": "Permittivity and gap: rock-salt MgO with n times 1 Al for Mg and 1 Li for Mg, in the lowest arrangement found, stress-free", "what_changes": "the share", "about": "These values are gathered from the members' own records, and the series may have further members that aren't given here. A pair of members is compared in the methods that have both. The methods disagree on it if two put it in opposite orders, each by more than any stated margin, and it's otherwise too close to tell if one is within that margin. Signs are counted likewise. A percentage is null where the mean size is within the margin. Agreement between methods doesn't show that they're right.", "quantities": [{"quantity": "1000 over the mean static permittivity", "methods_and_checks": [{"for": ["n = 0"], "about": "DFT in VASP at 0 K, in small ordered cells, from structures that the learned potential PET-MAD proposed. Each functional has its own relaxations. Of the checks against measurements that bear on such cells, r²SCAN+rVV10 passed 2 and missed none, as the members' records say. Measured films of about Mg₁₃Be₃O₁₆ have a permittivity of 18 (Lee and others), nearly twice MgO's, which this method misses: r²SCAN+rVV10 gives about 9.6, against MgO's 9.5."}, {"for": ["n = 1 in 16 formula units, Mg₁₄AlLiO₁₆", "n = 2 in 16 formula units, Mg₁₂Al₂Li₂O₁₆"], "about": "DFT in VASP at 0 K, in small ordered cells, from structures that the learned potential PET-MAD proposed. Each functional has its own relaxations. Of the checks against measurements that bear on such cells, r²SCAN+rVV10 passed 2 and missed 1, as the members' records say. It missed the check of changes with doping and alloying. A doped cell is one arrangement in one shape of cell, either of which can decide the sign of a change. Measured films of about Mg₁₃Be₃O₁₆ have a permittivity of 18 (Lee and others), nearly twice MgO's, which this method misses: r²SCAN+rVV10 gives about 9.6, against MgO's 9.5."}], "members": [{"member": "n = 0", "r²SCAN+rVV10": 105.7, "PBEsol": 99.1, "LDA": 106.3}, {"member": "n = 1 in 16 formula units, Mg₁₄AlLiO₁₆", "r²SCAN+rVV10": 99.1, "PBEsol": 92.1, "LDA": 98.9}, {"member": "n = 2 in 16 formula units, Mg₁₂Al₂Li₂O₁₆", "r²SCAN+rVV10": 80.0, "PBEsol": 74.3, "LDA": 83.2}], "agreement": {"margin": 0.8, "all methods": {"on_each_member's_sign": {"agree": 3, "disagree": 0}, "on_each_pair's_order": {"agree": 3, "disagree": 0}}, "PBEsol against r²SCAN+rVV10": {"on_each_member's_sign": {"agree": 3, "disagree": 0}, "on_each_pair's_order": {"agree": 3, "disagree": 0}, "mean_difference": -6.43, "mean_absolute_difference_as_percent_of_the_mean_size": 6.8, "mean_absolute_difference_in_changes_between_members_as_percent_of_their_mean_size": 5.1}, "LDA against r²SCAN+rVV10": {"on_each_member's_sign": {"agree": 3, "disagree": 0}, "on_each_pair's_order": {"agree": 3, "disagree": 0}, "mean_difference": 1.2, "mean_absolute_difference_as_percent_of_the_mean_size": 1.4, "mean_absolute_difference_in_changes_between_members_as_percent_of_their_mean_size": 13.2}}}, {"quantity": "the permittivity between fields of ±1 MV/cm along the most polarisable axis", "methods_and_checks": [{"for": ["n = 0"], "about": "DFT in VASP at 0 K, in small ordered cells, from structures that the learned potential PET-MAD proposed. Each functional has its own relaxations. For such cells it has no check against measurements."}, {"for": ["n = 1 in 16 formula units, Mg₁₄AlLiO₁₆", "n = 2 in 16 formula units, Mg₁₂Al₂Li₂O₁₆"], "about": "DFT in VASP at 0 K, in small ordered cells, from structures that the learned potential PET-MAD proposed. Each functional has its own relaxations. For such cells it has no check against measurements. A doped cell is one arrangement in one shape of cell, either of which can decide the sign of a change."}], "members": [{"member": "n = 0", "r²SCAN+rVV10": 9.47, "PBEsol": 10.1, "LDA": 9.4}, {"member": "n = 1 in 16 formula units, Mg₁₄AlLiO₁₆", "r²SCAN+rVV10": 10.1, "PBEsol": 10.9, "LDA": 10.1}, {"member": "n = 2 in 16 formula units, Mg₁₂Al₂Li₂O₁₆", "r²SCAN+rVV10": 15.8, "PBEsol": 17.1, "LDA": 14.0}], "agreement": {"margin": 0.4, "all methods": {"on_each_member's_sign": {"agree": 3, "disagree": 0}, "on_each_pair's_order": {"agree": 3, "disagree": 0}}, "PBEsol against r²SCAN+rVV10": {"on_each_member's_sign": {"agree": 3, "disagree": 0}, "on_each_pair's_order": {"agree": 3, "disagree": 0}, "mean_difference": 0.91, "mean_absolute_difference_as_percent_of_the_mean_size": 7.7, "mean_absolute_difference_in_changes_between_members_as_percent_of_their_mean_size": 10.6}, "LDA against r²SCAN+rVV10": {"on_each_member's_sign": {"agree": 3, "disagree": 0}, "on_each_pair's_order": {"agree": 3, "disagree": 0}, "mean_difference": -0.623, "mean_absolute_difference_as_percent_of_the_mean_size": 5.3, "mean_absolute_difference_in_changes_between_members_as_percent_of_their_mean_size": 28.4}}}, {"quantity": "the gap, in eV", "methods_and_checks": [{"for": ["n = 0"], "about": "DFT in VASP at 0 K, in small ordered cells, from structures that the learned potential PET-MAD proposed. Each functional has its own relaxations, but for the hybrids and any G₀W₀, which are on the r²SCAN+rVV10 structures. Of the checks against measurements that bear on such cells, HSE06 passed 1 and missed none, as the members' records say."}, {"for": ["n = 1 in 16 formula units, Mg₁₄AlLiO₁₆", "n = 2 in 16 formula units, Mg₁₂Al₂Li₂O₁₆"], "about": "DFT in VASP at 0 K, in small ordered cells, from structures that the learned potential PET-MAD proposed. Each functional has its own relaxations, but for the hybrids and any G₀W₀, which are on the r²SCAN+rVV10 structures. Of the checks against measurements that bear on such cells, HSE06 passed 1 and missed none, as the members' records say. A doped cell is one arrangement in one shape of cell, either of which can decide the sign of a change."}], "members": [{"member": "n = 0", "r²SCAN+rVV10": 5.75, "PBEsol": 4.65, "LDA": 5.04, "HSE06": 6.66, "dielectric-dependent hybrid": 8.11, "G₀W₀": 7.8}, {"member": "n = 1 in 16 formula units, Mg₁₄AlLiO₁₆", "r²SCAN+rVV10": 5.9, "PBEsol": 4.8, "LDA": 5.2, "HSE06": 6.82, "dielectric-dependent hybrid": 8.26}, {"member": "n = 2 in 16 formula units, Mg₁₂Al₂Li₂O₁₆", "r²SCAN+rVV10": 6.05, "PBEsol": 4.95, "LDA": 5.35, "HSE06": 6.99, "dielectric-dependent hybrid": 8.44}], "agreement": {"margin": 0.02, "all methods": {"on_each_member's_sign": {"agree": 3, "disagree": 0}, "on_each_pair's_order": {"agree": 3, "disagree": 0}}, "PBEsol against r²SCAN+rVV10": {"on_each_member's_sign": {"agree": 3, "disagree": 0}, "on_each_pair's_order": {"agree": 3, "disagree": 0}, "mean_difference": -1.1, "mean_absolute_difference_as_percent_of_the_mean_size": 18.6, "mean_absolute_difference_in_changes_between_members_as_percent_of_their_mean_size": 0.0}, "LDA against r²SCAN+rVV10": {"on_each_member's_sign": {"agree": 3, "disagree": 0}, "on_each_pair's_order": {"agree": 3, "disagree": 0}, "mean_difference": -0.703, "mean_absolute_difference_as_percent_of_the_mean_size": 11.9, "mean_absolute_difference_in_changes_between_members_as_percent_of_their_mean_size": 3.3}, "HSE06 against r²SCAN+rVV10": {"on_each_member's_sign": {"agree": 3, "disagree": 0}, "on_each_pair's_order": {"agree": 3, "disagree": 0}, "mean_difference": 0.923, "mean_absolute_difference_as_percent_of_the_mean_size": 15.6, "mean_absolute_difference_in_changes_between_members_as_percent_of_their_mean_size": 10.0}, "dielectric-dependent hybrid against r²SCAN+rVV10": {"on_each_member's_sign": {"agree": 3, "disagree": 0}, "on_each_pair's_order": {"agree": 3, "disagree": 0}, "mean_difference": 2.37, "mean_absolute_difference_as_percent_of_the_mean_size": 40.2, "mean_absolute_difference_in_changes_between_members_as_percent_of_their_mean_size": 10.0}}}]}